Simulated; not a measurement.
{"formula": "Be2Ge2AsP3", "space_group": "C2", "property": "band gap", "method": {"name": "HSE06, without phonons or spin–orbit coupling, but for the values that name the coupling", "program": "dft", "known_error": "In our tests on 150 semiconductors to which it gave 1 to 4 eV, HSE06 missed the measured gap by 0.3 eV on average, and was up to about 1 eV too narrow in ionic ones."}, "notes": ["HSE06's band edges were sought on its k-mesh, at points where the ground state's bands lie at or near their edges, and where its own levels pointed to a narrower gap. So a place that symmetry doesn't fix is usually taken from those bands, and is only rough.", "Coordinates of k are in the reciprocal axes of the conventional cell."], "structure": {"cell": {"a": 11.728, "b": 5.24, "c": 5.245, "beta": 116.52}, "sites": [["Be", "4c", 0.1283, 0, 0.87], ["Ge", "4c", 0.1265, 0.5129, 0.3815], ["As", "2a", 0, 0.2268, 0], ["P", "2b", 0, 0.7833, 0.5], ["P", "4c", 0.25, 0.2571, 0.7737]], "relaxed_in": "r²SCAN", "starting_structure": "a calculated one from the Open Quantum Materials Database"}, "values": {"band_gap_eV": 1.48, "gap_type": "indirect", "valence_top_at": "Γ", "conduction_bottom_at": "near k = (0.89, 0, 0)", "least_direct_gap_eV": 1.81, "least_direct_gap_at": "Γ", "band_gap_with_spin_orbit_eV": 1.44}, "ground_state": {"method": "r²SCAN", "program": "dft", "energy_above_hull_meV_per_atom": 4, "band_gap_eV": 1.04, "magnetic_order": "none"}, "notes_on_the_results": {"notes": ["The gap with spin–orbit coupling is HSE06's, less the 0.04 eV that the coupling takes from the gap in r²SCAN on this structure."]}, "run_times": {"this_property": ["HSE06 single point with band energies (8 atoms, 5×5×5 k-mesh, bands at 3 k-points): 89 s on 16 vCPUs (AMD EPYC).", "r²SCAN+SOC single point with band energies (8 atoms, 72 k-points, with a search for the band edges): 66 s on 16 vCPUs (AMD EPYC).", "Together these used 41 vCPU-minutes.", "Of these, the runs added for a study of the band edges with spin–orbit coupling used 18 vCPU-minutes."]}}